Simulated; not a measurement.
{"formula": "Cu2GaAlSe2S2", "space_group": "C2", "property": "Seebeck coefficient against doping and temperature", "of": {"carriers": "electrons"}, "method": {"name": "Boltzmann equation at a constant relaxation time, on r²SCAN's bands with spin–orbit coupling", "program": "The DFT code and BoltzTraP2 26.3.1", "known_error": "In our only tests with gaps over 1 eV in r²SCAN, on three oxides and TiCoSb, whose gaps reach 2.2 eV, it fell short of all 14 measured coefficients, typically by a third."}, "notes": ["BoltzTraP2 interpolated the bands from 380 k-points that symmetry leaves distinct, and misses further points near the edges by about 2 meV.", "Each mass is that of one parabolic band with as many electrons and the same conductivity or Seebeck coefficient.", "The values without an axis are for grains of all orientations side by side. In so low a symmetry the axes are the conductivity's principal ones, which are found anew at each doping and temperature.", "While one sign of carrier conducts, the coefficient depends on how the relaxation time changes with energy, and not on its length. The second set of values has scattering in proportion to the density of states, which in doped crystals missed measurements by more, nearly always falling short, and sometimes had the wrong sign.", "Doping only moves the Fermi level in the static crystal's bands, which is crude at 10²¹ per cm³. Phonon drag and polarons are left out, and whether the crystal can be so doped or so heated isn't calculated.", "The remaining notes are on the crystal's structure and ground state.", "r²SCAN puts Cu's and Ag's filled d levels too high, so such a compound's gap is typically 0.6 to 1.1 eV too narrow, and can close."], "caution": "Some of these results are doubtful; see the notes after them.", "structure": {"cell": {"a": 7.705, "b": 10.788, "c": 5.462, "beta": 135.1}, "sites": [["Cu", "2a", 0, 0, 0], ["Cu", "2b", 0, 0.2795, 0.5], ["Ga", "2a", 0, 0.5131, 0], ["Al", "2b", 0, 0.7711, 0.5], ["Se", "4c", 0.2442, 0.1417, 0.9971], ["S", "4c", 0.249, 0.8897, 0.5072]], "relaxed_in": "r²SCAN", "starting_structure": "a calculated one from the Materials Project"}, "values": {"net_doping_per_cm3": [1e+18, 1e+19, 1e+20, 1e+21], "seebeck_coefficient_microvolt_per_K": {"300 K": [-276, -110, -32, null], "600 K": [-370, -185, -71, null], "900 K": [-434, -245, -115, null]}, "seebeck_coefficient_with_scattering_by_density_of_states_microvolt_per_K": {"300 K": [-224, -69, -1, null], "600 K": [-310, -129, -5, null], "900 K": [-363, -173, -22, null]}, "seebeck_coefficient_by_axis_microvolt_per_K": {"best conducting": {"300 K": [-277, -110, -33, null], "600 K": [-371, -186, -75, null], "900 K": [-437, -249, -120, null]}, "second": {"300 K": [-276, -109, -30, null], "600 K": [-368, -183, -67, null], "900 K": [-431, -241, -106, null]}, "third": {"300 K": [-276, -110, -31, null], "600 K": [-370, -185, -70, null], "900 K": [-434, -245, -116, null]}}, "conductivity_over_relaxation_time_1e18_per_ohm_m_s": {"300 K": [0.14, 1.4, 9.5, null], "600 K": [0.13, 1.2, 9.2, null], "900 K": [0.12, 1.1, 8.5, null]}, "conductivity_over_relaxation_time_by_axis_1e18_per_ohm_m_s": {"best conducting": {"300 K": [0.15, 1.4, 10, null], "600 K": [0.14, 1.3, 10, null], "900 K": [0.12, 1.2, 9.4, null]}, "second": {"300 K": [0.15, 1.4, 9.3, null], "600 K": [0.13, 1.2, 8.9, null], "900 K": [0.12, 1.1, 8.1, null]}, "third": {"300 K": [0.14, 1.3, 9.0, null], "600 K": [0.12, 1.2, 8.7, null], "900 K": [0.11, 1.1, 8.1, null]}}, "undoped_seebeck_coefficient_microvolt_per_K": {"900 K": -558}, "undoped_seebeck_coefficient_with_scattering_by_density_of_states_microvolt_per_K": {"900 K": -722}, "undoped_seebeck_coefficient_by_axis_microvolt_per_K": {"best conducting": {"900 K": -549}, "second": {"900 K": -552}, "third": {"900 K": -574}}, "undoped_conductivity_over_relaxation_time_1e18_per_ohm_m_s": {"900 K": 0.0019}, "undoped_conductivity_over_relaxation_time_by_axis_1e18_per_ohm_m_s": {"best conducting": {"900 K": 0.002}, "second": {"900 K": 0.0019}, "third": {"900 K": 0.0018}}, "undoped_carriers_of_each_sign_per_cm3": {"900 K": 1.4e+16}, "fermi_level_above_the_conduction_band_bottom_eV": {"300 K": [-0.01, 0.08, 0.34, null], "600 K": [-0.09, 0.05, 0.32, null], "900 K": [-0.19, 0.0, 0.28, null]}, "conductivity_mass_in_electron_masses": {"300 K": [0.19, 0.21, 0.3, null], "600 K": [0.21, 0.23, 0.31, null], "900 K": [0.24, 0.25, 0.33, null]}, "seebeck_mass_in_electron_masses": {"300 K": [0.18, 0.19, 0.23, null], "600 K": [0.19, 0.2, 0.26, null], "900 K": [0.21, 0.22, 0.31, null]}, "highest_power_factor_over_relaxation_time_1e10_W_per_m_K2_s": {"300 K": 2.3, "600 K": 8.7, "900 K": 19}, "doping_at_that_power_factor_per_cm3": {"300 K": 3e+20, "600 K": 3e+20, "900 K": 4e+20}, "seebeck_coefficient_at_that_power_factor_microvolt_per_K": {"300 K": -34, "600 K": -66, "900 K": -94}, "with_a_coefficient_of_at_least_100_microvolt_per_K": {"highest_power_factor_over_relaxation_time_1e10_W_per_m_K2_s": {"300 K": 1.7, "600 K": 4.6, "900 K": 15}, "doping_at_that_power_factor_per_cm3": {"300 K": 6e+18, "600 K": 2e+19, "900 K": 2e+20}, "seebeck_coefficient_at_that_power_factor_microvolt_per_K": {"300 K": -138, "600 K": -132, "900 K": -100}}, "gap_of_these_bands_eV": 1.33}, "ground_state": {"method": "r²SCAN", "program": "dft", "energy_above_hull_meV_per_atom": 30, "magnetic_order": "none"}, "notes_on_the_results": {"notes": ["The bands have a gap of 1.33 eV, against a gap of 1.34 eV without spin–orbit coupling.", "Within 0.3 eV of their bottom, the conduction bands have minima at Γ (one valley).", "The undoped values hang on the gap, and the coefficient above all on the assumption that electrons and holes have the same relaxation time. At 900 K they hold only for a perfect crystal, since a real one's defects can outnumber so few carriers. At 300 and 600 K the gap is too wide for the sums to give them.", "A null Seebeck coefficient at one doping is where the Fermi level would lie over 0.5 eV beyond the gap, which wasn't calculated.", "The highest power factor is sought among the dopings of 10¹⁷ to 10²¹ per cm³ that give the coefficient the carriers' own sign, and leave the Fermi level within 0.5 eV of the gap. At 300, 600 and 900 K it is still rising at one of those limits. At 300, 600 and 900 K its coefficient is under 100 μV/K in size, so the carriers' own conduction of heat would leave a poor thermoelectric."]}, "run_times": {"this_property": ["r²SCAN+SOC single point with band energies, 4 runs (8 atoms, 75 k-points): from 11 s (bands at 5 k-points) to 36 s (bands at 195 k-points) on 16 vCPUs (AMD EPYC), summing to 97 s.", "BoltzTraP2, band interpolation and Boltzmann transport (8 atoms, 14 bands, 380 irreducible k-points): 30 s on 4 vCPUs (Intel Xeon).", "BoltzTraP2, band interpolation and search for valleys (8 atoms, 14 bands, 380 irreducible k-points): 23 s on 4 vCPUs (Intel Xeon).", "Together these used 29 vCPU-minutes."]}}